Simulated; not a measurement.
{"formula": "Na2CdGeS4", "space_group": "I-4", "property": "Bader charges", "method": {"name": "r²SCAN+rVV10, with Bader's analysis of the density", "program": "our DFT code", "known_error": "In our tests on over 100 crystals, our DFT code's and VASP's mean charges of an element differed by 0.01 e in the median, and by about 0.3 e at most, in perchlorates, where our DFT code's match a calculation with all the electrons."}, "notes": ["A Bader charge is not an oxidation state: in a salt it's usually smaller, and in an alloy it also counts how the atoms share the space.", "Our own script averages the atoms' charges, and gives any maximum of the density on a bond between two like atoms of a non-metal or metalloid to those atoms.", "The remaining notes are on the crystal's structure and ground state.", "The gap in r²SCAN+rVV10 is typically 20 to 30% too narrow, by our tests."], "values": {"mean_charges_e": {"Na": 0.87, "Cd": 0.93, "Ge": 1.47, "S": -1.03}, "mean_basin_volumes_Å3": {"Na": 10.4, "Cd": 20.2, "Ge": 12.9, "S": 34.9}}, "structure": {"cell": {"a": 6.464, "c": 9.26}, "sites": [["Na", "2a", 0, 0, 0], ["Na", "2c", 0, 0.5, 0.25], ["Cd", "2b", 0, 0, 0.5], ["Ge", "2d", 0, 0.5, 0.75], ["S", "8g", 0.1983, 0.2817, 0.6277]], "relaxed_in": "r²SCAN+rVV10", "starting_structure": "a calculated one, made by putting other elements into a structure from the Materials Project or the Crystallography Open Database and relaxing it with the learned potential PET-OMat"}, "ground_state": {"method": "r²SCAN+rVV10", "program": "our DFT code", "energy_above_hull_meV_per_atom": 20, "magnetic_order": "none"}, "notes_on_the_results": {"notes": ["The remaining notes are on the crystal's structure and ground state.", "The crystal's relaxation began in space group C2 with 8 atoms in the primitive cell, and ended within 0.03 Å of the higher symmetry of space group I-4."]}, "run_times": {"this_property": ["Our DFT code, r²SCAN+rVV10 single point with Bader charges (8 atoms, 192 k-points): 27 s on 4 vCPUs (Intel Xeon)."]}}